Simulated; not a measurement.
{"formula": "MgAl2C2", "space_group": "P-3m1", "property": "orbital make-up of the electronic states", "method": {"name": "r²SCAN, with Löwdin's projections of the states", "program": "our DFT code", "known_error": "In our tests on 61 crystals, our DFT code and VASP agreed within 0.05 eV on a centre and 1 point on a share nine times in ten, but another choice of orbitals often changes a share by 10 to 60% of itself, and typically moves a centre by 0.1 eV, or by 0.3 for an early metal's d and 0.7 for a metal's p."}, "notes": ["Our DFT code projects the states on free atoms' orbitals, made orthogonal by Löwdin's method, and our own script averages over energy, so counts and shares are approximate.", "A shell's centre is the mean energy of the middle 80% of its filled states, over all its element's atoms, and its marks are the means around their 10% and 90% points. Its count includes its share of the bonds, so a formally empty shell has one too.", "Energies are from the valence-band top, and states are counted down to −17 eV. A shell may have gaps between its marks, so its centre is a mean and needn't be a level. Weight in a distant band can pull a mark far out, and the centre too.", "The shares of the highest filled and the lowest empty state are means over any states that are degenerate with them. Those within 0.3 eV can differ, since a flatter band nearby can outweigh that state.", "The remaining notes are on the crystal's structure and ground state.", "The gap in r²SCAN is typically 20 to 30% too narrow, by our tests."], "caution": "Some of these results are doubtful; see the notes after them.", "structure": {"cell": {"a": 3.373, "c": 5.784}, "sites": [["Mg", "1a", 0, 0, 0], ["Al", "2d", "1/3", "2/3", 0.3505], ["C", "2d", "1/3", "2/3", 0.7296]], "relaxed_in": "r²SCAN", "starting_structure": "a measured one from the Crystallography Open Database"}, "values": {"filled_shells": {"Al 3p": {"electrons_per_atom": 1.7, "centre_eV": null, "lower_mark_eV": null, "upper_mark_eV": -1.7}, "C 2p": {"electrons_per_atom": 4.0, "centre_eV": -2.77, "lower_mark_eV": -5.7, "upper_mark_eV": -0.8}}, "shares_within_0.3_eV_of_the_valence_band_top_percent": {"C 2p": 93, "Al 3p": 1, "the rest": 6}, "shares_within_0.3_eV_of_the_conduction_band_bottom_percent": {"Al 3p": 51, "C 2p": 4, "the rest": 45}, "shares_of_the_highest_filled_state_percent": {"C 2p": 94, "Al 3p": 1, "the rest": 5}, "shares_of_the_lowest_empty_state_percent": {"Al 3p": 53, "C 2p": 2, "the rest": 45}}, "ground_state": {"method": "r²SCAN", "program": "our DFT code", "energy_above_hull_meV_per_atom": 0, "magnetic_order": "none"}, "notes_on_the_results": {"notes": ["Part of Al 3p lies far down, among the s bands, which pull its lower mark down to −11.9 eV, and can pull its centre too, which comes out at −6.34 eV, so neither is given as a value.", "The rest of the states lies in shells that aren't named, such as most elements' outer s, or in no orbital, as between the atoms. At the conduction-band bottom it is so large that the named shells are a poor description. Most metals' empty p shells aren't projected on, so their neighbours' counts and shares take in part of that weight."]}, "run_times": {"this_property": ["Our DFT code, r²SCAN single point with density of states (5 atoms, 405 k-points, 3,610-point k-mesh for the density of states): 5 s on 4 vCPUs (AMD EPYC)."]}}